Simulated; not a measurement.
{"formula": "Mg8ZnIn5", "space_group": "I-4", "property": "optical response and colour of a metal", "method": {"name": "r²SCAN", "program": "dft", "known_error": "In our tests on 21 metals, its reflectance near 633 nm missed the measured one by 4 percentage points in the median, but by 19 to 28 in copper, TiN and AuAl₂, and in an earlier test by 38 in VN."}, "notes": ["The spectrum is that of independent particles, without local fields or spin–orbit coupling. The free electrons' damping isn't calculated, but taken as 0.1 eV. The transitions between bands are smeared by 0.1 eV, and their lifetimes, which would smooth peaks and dips, are left out.", "A reflectance is a flat surface's at normal incidence, and the colour is that of its mirror reflection in daylight. They and ε are means over polarisations. The film is free-standing and has that mean ε, and the sunlight is AM1.5G. The sphere is far smaller than the wavelength, and a value for a range is a mean over photon energy.", "The lowest plasmon is taken as the first energy at which ε₁ rises through zero with an ε₂ under 2, or under 5 if that zero is sharp. The strongest peak of energy loss can lie far higher. Over 8 eV ε₁ often grazes zero, so the plasmon can be many eV wide, and another zero could have counted. Its energy hasn't been tested against measurement."], "structure": {"cell": {"a": 8.483, "c": 8.979}, "sites": [["Mg", "8g", 0.0735, 0.3106, 0.9058], ["Mg", "8g", 0.0781, 0.1677, 0.2438], ["Zn", "2a", 0, 0, 0], ["In", "2c", 0, 0.5, 0.25], ["In", "8g", 0.1109, 0.2262, 0.5715]], "relaxed_in": "r²SCAN", "starting_structure": "a calculated one from the Alexandria database"}, "values": {"unscreened_plasma_energy_of_free_electrons_eV": 5.09, "least_unscreened_plasma_energy_over_polarisations_eV": 4.99, "polarisation_of_plasmon_and_onset": "none, as they are those of the mean ε", "lowest_plasmon_eV": 11.29, "interband_onset_eV": null, "reflectance_percent": {"450 nm": 85, "550 nm": 84, "633 nm": 84, "650 nm": 84}, "permittivity_at_633_nm": {"ε1": -31, "ε2": 19}, "interband_ε2": {"0.5 eV": 207, "0.75 eV": 112, "1 eV": 75, "1.25 eV": 51, "1.5 eV": 35, "2 eV": 18, "3 eV": 5.6, "5 eV": 1.2}, "plasmonic_quality_−ε1/ε2_at_633_nm": 1.7, "colour_CIELAB": {"L*": 94, "a*": 0, "b*": 0, "C*": 0}, "sunlight_absorbed_by_an_opaque_piece_percent": 15, "daylight_through_a_10_nm_film_percent": 17, "width_of_hyperbolic_range_eV": 0.0, "absorption_of_a_small_sphere_in_water_um2_per_um3": {"400 to 700 nm": 6.5, "700 to 1350 nm": 1.6}, "mean_interband_ε2_from_800_to_2500_nm": 85}, "ground_state": {"method": "r²SCAN", "program": "dft", "energy_above_hull_meV_per_atom": 88, "magnetic_order": "none"}, "notes_on_the_results": {"notes": ["The free electrons' plasma energy is 5.09 eV (5.1 across c and 5.0 along c). With the transitions between bands, the lowest plasmon lies at 11.29 eV, where the mean ε₁ rises through zero and ε₂, with the free electrons' part, is 0.14.", "The mean ε₂ of the transitions between bands is already over 1 at 0.3 eV, the lowest energy that is looked at, so no onset is given. A clear window, in which it stays under 1 just above the plasmon, is looked for only where the plasmon lies under 5 eV.", "At 633 nm, depending on the polarisation, it reflects 85% across c and 82% along c, a contrast of 3 points.", "The absorption of a small sphere of it in water has no strong, clear peak between 0.5 and 5 eV, but rises to 190 μm² per μm³ by 5 eV. The sphere's plasmon needs ε₁ near −3.5 and a small ε₂."]}, "run_times": {"this_property": ["r²SCAN single point with independent-particle optics (14 atoms, 192 k-points, 48-point k-mesh for the optics, 171 bands, k·p interpolation between the k-points): 3.0 min on 4 vCPUs (Intel Xeon)."]}}